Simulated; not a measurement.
{"formula": "Ni3ZnGa3", "space_group": "R-3m", "property": "orbital make-up of the electronic states", "method": {"name": "r²SCAN, with Löwdin's projections of the states", "program": "our DFT code", "known_error": "In our tests on 61 crystals, our DFT code and VASP agreed within 0.05 eV on a centre and 1 point on a share nine times in ten, but another choice of orbitals often changes a share by 10 to 60% of itself, and typically moves a centre by 0.1 eV, or by 0.3 for an early metal's d and 0.7 for a metal's p."}, "notes": ["Our DFT code projects the states on free atoms' orbitals, made orthogonal by Löwdin's method, and our own script averages over energy, so counts and shares are approximate.", "A shell's centre is the mean energy of the middle 80% of its filled states, over all its element's atoms, and its marks are the means around their 10% and 90% points. Its count includes its share of the bonds, so a formally empty shell has one too.", "In our tests against measurement (in arXiv:1505.05245 and arXiv:2007.11150), r²SCAN put the d states of Zn and Cd 1.6 to 3.2 eV too high.", "Energies are from the Fermi level, and states are counted down to −12 eV, or −17 for Zn 3d, Ga 4s and Ga 4p. A shell may have gaps between its marks, so its centre is a mean and needn't be a level. Weight in a distant band can pull a mark far out, and the centre too.", "Densities of states are of both spins, and are converged to about 5%, except beside narrow peaks and in dips. Those at the Fermi level are averaged over about 0.1 eV, so beside a steep edge they take in its tail.", "The rest of the states lies in shells that aren't named, such as most elements' outer s, or in no orbital, as between the atoms. Most metals' empty p shells aren't projected on, so their neighbours' counts and shares take in part of that weight."], "caution": "The crystal's structure or ground state is in some doubt; see the notes after the results.", "values": {"filled_shells": {"Ni 3d": {"electrons_per_atom": 8.9, "centre_eV": -2.23, "lower_mark_eV": -3.9, "upper_mark_eV": -1.0}, "Zn 3d": {"electrons_per_atom": 9.9, "centre_eV": -7.61, "lower_mark_eV": -7.9, "upper_mark_eV": -7.0}, "Ga 4s": {"electrons_per_atom": 1.2, "centre_eV": -7.38, "lower_mark_eV": -10.4, "upper_mark_eV": -3.5}, "Ga 4p": {"electrons_per_atom": 2.5, "centre_eV": -4.26, "lower_mark_eV": -8.7, "upper_mark_eV": -0.9}}, "states_at_the_fermi_level_per_eV_per_atom": 0.49, "mean_states_per_eV_per_atom_in_ranges_from_the_fermi_level": {"−1.5 to 0 eV": 0.53, "−0.3 to 0 eV": 0.53, "0 to 0.3 eV": 0.42, "0 to 1.5 eV": 0.3}, "shares_at_the_fermi_level_percent": {"Ni 3d": 53, "Ga 4p": 32, "Ga 4s": 5, "the rest": 10}, "states_at_the_fermi_level_per_eV_per_atom_of_its_element": {"Ni 3d": 0.6, "Zn 3d": 0.015, "Ga 4s": 0.057, "Ga 4p": 0.37}}, "structure": {"cell": {"a": 8.063, "c": 4.893}, "sites": [["Ni", "9d", 0.5, 0, 0.5], ["Zn", "3a", 0, 0, 0], ["Ga", "9e", 0.5, 0, 0]], "relaxed_in": "r²SCAN", "starting_structure": "a calculated one from the Alexandria database"}, "ground_state": {"method": "r²SCAN", "program": "our DFT code", "energy_above_hull_meV_per_atom": 84, "magnetic_order": "none"}, "notes_on_the_results": {"notes": ["Within 1.5 eV of the Fermi level the density of states, per eV and atom and averaged over about 0.1 eV, is highest (1.39) at the lower end of that range. Within 1.5 eV of the Fermi level it is lowest (0.19) at +1.45 eV.", "The remaining notes are on the crystal's structure and ground state.", "The crystal lies 84 meV per atom above another structure of this formula, one from the Materials Project in space group Ia-3d."]}, "run_times": {"this_property": ["Our DFT code, r²SCAN single point with density of states (7 atoms, 9×9×9 k-mesh, 16×16×16 k-mesh for the density of states): 28 s on 16 vCPUs (Intel Xeon)."]}}